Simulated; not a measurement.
{"material": "Pm-3m NbRh₃(100) on C2/m CoGe(001)", "family": "joints between two conductors", "design": {"substrate": "CoGe", "film": "NbRh3", "fit": 1}, "method": "One abrupt interface between two stoichiometric slabs in vacuum, at 0 K, with the film strained to the substrate. Indices are on the axes of each space group's standard setting. Each crystal was relaxed beforehand in r²SCAN+rVV10 in VASP. The learned potential PET-MAD ranked its faces and endings, and with D3 chose the arrangement, and but for magnetic metals and some other magnets set the film's thinning and inner displacements and each slab's far face, which DFT holds as they are. r²SCAN+rVV10 in our DFT code (PAW, 480 eV, dipole correction) relaxed up to 6 Å on each side of the interface, and the same atoms of each slab alone, for up to three pairs of endings. The values are those of the pair with the highest work of separation less the cost of its two cuts, which is the potential's less what the bare slabs gain in DFT.", "check_against_measurements": {"summary": "The works were compared with published values for 30 pairs. The 6 pairs of solid elements, whose values rest on estimated surface energies, were 0.27 J/m² off (root mean square), but the 24 of a metal on a carbide, nitride or boride, mostly measured as liquid drops and then raised by 28% (the median by which the solid metals' calculated surface energies exceed their liquids' measured surface tensions), were 1.3 J/m² too high on average, and their differences hardly beat predicting none (1.15 against 1.26 J/m²). The work functions of 41 faces, nearly all of elements, were 0.31 eV off, and 0.11 eV too low on average. Works between other compounds, and the distance, are unchecked. About a fifth of the library was added after this comparison: most of its magnets, ordered alloys and semimetals, every crystal of over 24 atoms, and those with Pr, Nd or a noble gas.", "properties": {"work of separation": {"bar": "missed, with an error in a change of 1.18 J/m², against a bar of 0.45 and 1.44 for predicting no change", "least_change_taken_as_resolved": "1.45 J/m²"}, "contact potential": {"bar": "missed, with an error in a change of 0.41 eV, against a bar of 0.30 and 0.82 for predicting no change", "least_change_taken_as_resolved": "0.45 eV"}}}, "warnings": ["Nothing tests how far the two crystals would react in time, or whether this interface could be grown. Other faces, endings or oxygen contents can give very different values."], "substrate": {"formula": "CoGe", "space_group": "C2/m", "lattice_lengths_A": [11.555, 3.704, 4.861], "face": "(001)", "cells_in_the_ending": 1, "outer_planes_before_relaxing": "Co, Ge at 0.9 Å, CoGe at 1.5 Å, Co at 2.4 Å", "on_the_relaxed_bare_face": "each element's outermost atom lies at a depth of 0.0 Å for Co and 0.8 Å for Ge", "bare_work_function_eV": 3.95}, "film": {"formula": "NbRh3", "space_group": "Pm-3m", "lattice_lengths_A": [3.86, 3.86, 3.86], "face": "(100)", "cells_in_the_ending": 1, "outer_planes_before_relaxing": "NbRh, Rh₂ at 1.9 Å", "on_the_relaxed_bare_face": "each element's outermost atom lies at a depth of 0.0 Å for Rh and 0.1 Å for Nb", "note": "The lattice lengths are the unstrained crystal's, and the bare levels the strained film's.", "bare_work_function_eV": 4.94}, "fit": "3 cells of NbRh₃(100) on 2 of CoGe(001), with [010] along [010], in 42.8 Å² and 84 atoms; the film is strained by −0.2% and −4.0% in the plane and +2.2% along its normal", "values": {"work_of_separation_J_per_m2": 4.46, "shortest_distance_across_A": 2.38, "contact_potential_eV": 0.99}, "standard_errors": {"work_of_separation_J_per_m2": 0.05, "contact_potential_eV": 0.5, "shortest_distance_across_A": 0.06}, "definitions": {"work_of_separation_J_per_m2": "The energy to part the interface into two relaxed slabs, with the film still strained.", "shortest_distance_across_A": "The shortest distance between an atom of the substrate and one of the film.", "contact_potential_eV": "The film's work function less the substrate's, on the bare faces that join.", "standard_errors": "Rough allowances for tied endings, a field in a slab, charge in r²SCAN's bands or a semimetal's gap on the k-mesh. They aren't statistical, and leave out the method's own error."}, "search": ["the learned potential PET-MAD, with D3's dispersion, relaxed 48 placings of 6 pairs of endings, and has a work of separation of 4.68 J/m² for this one", "CoGe ends, before relaxing and in one cell of its face, in Co, Ge at 0.9 Å, CoGe at 1.5 Å, Co at 2.4 Å", "NbRh₃ ends, before relaxing and in one cell of its face, in NbRh, Rh₂ at 1.9 Å"], "other_endings": ["in the same DFT with CoGe ending in Ge, CoGe at 0.6 Å, Co at 1.5 Å, CoGe at 2.5 Å and NbRh₃ ending in Rh₂, NbRh at 1.9 Å, which ranks 0.02 J/m² behind: contact potential −0.01 eV and work of separation 4.45 J/m², with a bare work function of 4.67 eV for CoGe, a bare work function of 4.65 eV for NbRh₃ and Rh–Ge nearest across (its joined cell's furthest atom, of Ge, moved 0.32 Å)", "in the same DFT with CoGe ending in CoGe, Ge at 0.7 Å, Co at 1.6 Å, Ge at 2.4 Å, which ranks 0.08 J/m² behind: contact potential +0.63 eV and work of separation 4.56 J/m², with a bare work function of 4.31 eV for CoGe and Rh–Ge nearest across (its joined cell's furthest atom, of Co, moved 0.26 Å)", "another pair of endings ties with the first, in this ranking or in the potential's alone, so its values could have come first"], "bonding": "shortest distance across 2.38 Å (Nb–Co, the film's atom first); contacts within 1.17 times their covalent radii and 0.7 Å of both atoms' shortest: Nb–Co 11.7 per nm² at 2.38–2.97 Å, Rh–Ge 4.7 per nm² at 2.44–2.72 Å, Rh–Co 11.7 per nm² at 2.49–3.00 Å, Nb–Ge 4.7 per nm² at 2.67–2.93 Å", "structure": {"cell_A": [[3.704, 0.0, 0.0], [0.0, 11.555, 0.0], [0.0, 0.0, 38.4]], "symbols": "Ge Ge Co Co Co Ge Ge Co Ge Ge Co Co Co Ge Ge Co Ge Ge Co Co Co Ge Ge Co Ge Ge Co Co Co Ge Ge Co Ge Ge Co Co Co Ge Ge Co Ge Ge Co Co Co Ge Ge Co Rh Rh Nb Rh Rh Rh Nb Rh Rh Rh Nb Rh Rh Rh Nb Rh Rh Rh Nb Rh Rh Rh Nb Rh Rh Rh Nb Rh Rh Rh Nb Rh Rh Rh Nb Rh", "substrate_atoms": 48, "positions_from_the_learned_potential_A": [[3.7, 0.1, 6.89], [1.85, 3.23, 7.45], [3.7, 4.59, 7.64], [3.7, 2.03, 8.18], [1.85, 5.39, 9.24], [1.85, 1.05, 9.29], [3.7, 3.91, 9.89], [3.7, 1.65, 10.68], [1.85, 5.14, 11.61], [1.85, 2.2, 12.06], [0.0, 3.62, 12.27], [0.0, 1.21, 13.11], [1.85, 4.58, 13.94], [1.85, 0.23, 14.15], [0.0, 3.08, 14.64], [0.0, 0.8, 15.5], [1.85, 4.3, 16.36], [1.85, 1.34, 16.9], [0.0, 2.78, 17.03], [3.7, 0.33, 17.9], [1.86, 3.7, 18.65], [0.0, 5.1, 18.92], [0.0, 2.32, 19.38], [0.0, 0.05, 20.19], [1.85, 5.88, 6.89], [3.7, 9.01, 7.45], [1.85, 10.37, 7.64], [1.85, 7.81, 8.18], [3.7, 11.17, 9.24], [3.7, 6.82, 9.29], [1.85, 9.69, 9.89], [1.85, 7.43, 10.68], [3.7, 10.92, 11.61], [0.0, 7.97, 12.06], [1.85, 9.4, 12.27], [1.85, 6.99, 13.11], [0.0, 10.36, 13.94], [0.0, 6.01, 14.15], [1.85, 8.86, 14.64], [1.85, 6.58, 15.51], [0.0, 10.07, 16.36], [0.0, 7.16, 16.88], [1.85, 8.59, 17.05], [1.85, 6.18, 17.91], [0.0, 9.43, 18.71], [1.85, 10.82, 19.13], [1.85, 8.03, 19.49], [1.85, 5.65, 20.22], [0.0, 7.47, 31.51], [1.86, 9.39, 31.49], [0.0, 9.39, 29.69], [1.85, 7.47, 29.65], [0.0, 7.46, 27.68], [1.85, 9.39, 27.67], [0.0, 9.39, 25.75], [1.85, 7.47, 25.72], [0.0, 7.48, 23.76], [1.86, 9.4, 23.75], [0.0, 9.38, 21.53], [1.86, 7.53, 21.88], [0.0, 3.61, 31.51], [1.86, 5.54, 31.49], [0.0, 5.54, 29.69], [1.85, 3.61, 29.65], [0.0, 3.61, 27.68], [1.85, 5.54, 27.67], [0.0, 5.55, 25.73], [1.85, 3.62, 25.71], [0.0, 3.64, 23.71], [1.86, 5.53, 23.76], [0.0, 5.56, 21.84], [1.86, 3.5, 21.57], [0.0, 11.32, 31.51], [1.86, 1.69, 31.49], [0.0, 1.69, 29.69], [1.85, 11.32, 29.65], [0.0, 11.32, 27.68], [1.85, 1.69, 27.67], [0.0, 1.68, 25.76], [1.85, 11.31, 25.74], [0.0, 11.29, 23.79], [1.85, 1.69, 23.79], [0.0, 1.67, 21.96], [1.85, 11.27, 21.88]], "relaxed_positions_A": [[3.7, 0.1, 6.89], [1.85, 3.23, 7.45], [3.7, 4.59, 7.64], [3.7, 2.03, 8.18], [1.85, 5.39, 9.24], [1.85, 1.05, 9.29], [3.7, 3.91, 9.89], [3.7, 1.65, 10.68], [1.85, 5.14, 11.61], [1.85, 2.2, 12.06], [0.0, 3.62, 12.27], [0.0, 1.21, 13.11], [1.85, 4.58, 13.94], [1.85, 0.23, 14.15], [0.0, 3.08, 14.64], [0.0, 0.79, 15.5], [1.85, 4.32, 16.36], [1.85, 1.35, 16.86], [0.0, 2.78, 17.01], [3.7, 0.37, 17.92], [1.85, 3.75, 18.64], [0.0, 5.13, 18.96], [0.0, 2.37, 19.36], [0.0, 0.1, 20.18], [1.85, 5.88, 6.89], [3.7, 9.01, 7.45], [1.85, 10.37, 7.64], [1.85, 7.81, 8.18], [3.7, 11.17, 9.24], [3.7, 6.82, 9.29], [1.85, 9.69, 9.89], [1.85, 7.43, 10.68], [3.7, 10.92, 11.61], [0.0, 7.97, 12.06], [1.85, 9.4, 12.27], [1.85, 6.99, 13.11], [0.0, 10.36, 13.94], [0.0, 6.01, 14.15], [1.85, 8.86, 14.64], [1.85, 6.58, 15.51], [0.0, 10.09, 16.36], [0.0, 7.17, 16.88], [1.85, 8.61, 17.05], [1.85, 6.21, 17.93], [0.0, 9.44, 18.67], [1.85, 10.77, 19.22], [1.85, 8.04, 19.49], [1.85, 5.68, 20.25], [0.0, 7.49, 31.56], [1.86, 9.42, 31.54], [0.0, 9.42, 29.73], [1.85, 7.49, 29.7], [0.0, 7.49, 27.73], [1.85, 9.42, 27.72], [0.0, 9.41, 25.76], [1.85, 7.49, 25.77], [0.0, 7.51, 23.8], [1.85, 9.44, 23.78], [0.0, 9.42, 21.64], [1.85, 7.56, 21.89], [0.0, 3.64, 31.56], [1.86, 5.56, 31.54], [0.0, 5.56, 29.73], [1.85, 3.64, 29.7], [0.0, 3.64, 27.73], [1.85, 5.56, 27.72], [0.0, 5.57, 25.74], [1.85, 3.64, 25.76], [0.0, 3.65, 23.77], [1.85, 5.57, 23.79], [0.0, 5.56, 21.86], [1.85, 3.54, 21.63], [0.0, 11.34, 31.56], [1.86, 1.71, 31.54], [0.0, 1.71, 29.73], [1.85, 11.34, 29.7], [0.0, 11.34, 27.73], [1.85, 1.71, 27.72], [0.0, 1.71, 25.77], [1.85, 11.34, 25.79], [0.0, 11.32, 23.82], [1.85, 1.71, 23.81], [0.0, 1.69, 21.95], [1.85, 11.3, 21.89]], "largest_force_eV_per_A": 0.03}, "run_times": ["structure search with the learned potential PET-MAD and D3 (84 atoms): 225 s on 16 vCPUs (AMD EPYC).", "r²SCAN+rVV10 relaxation of a slab in our DFT code, 8 runs (36 to 84 atoms): 80 to 338 s each on 16 vCPUs (Intel Xeon).", "r²SCAN+rVV10 single point of a slab in our DFT code, 8 runs (36 to 84 atoms): 70 to 379 s each on 16 vCPUs (Intel Xeon)."]}